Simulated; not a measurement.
{"fragment": "CH3O", "formula": "CH3O", "covered_by": "Cl*, 6 in the cell, or 5.6 a nm²", "face": "Rh(211)", "about": "Part of a network of reactions for the thermal atomic layer deposition of Rh on itself. The slab was cut from the crystal at rev-vdW-DF2's lattice (a = 3.811 Å), and is 8.4 Å thick, with its lowest 50% of atoms held. It has (111) terraces three atoms wide, between (100) steps. In rev-vdW-DF2's tests of this slab with Cl, CO and an adatom, a finer k-mesh than the energies' moved an energy of adsorption by up to 0.02 eV (1.3%), a wider cell (where the site was the same) by 0.006 eV (0.4%), and more held layers by 0.03 eV (1.7%), where the percentages are of those energies' mean size. The clean slab has no moment in rev-vdW-DF2, but r²SCAN+rVV10 has a magnetic state that is 2 meV an atom lower, which isn't used.", "method": "Plane-wave PAW DFT in our DFT code. rev-vdW-DF2 made the structures and vibrations, from starts that learned potentials proposed, and r²SCAN+rVV10, optB88-vdW and RPBE are single points on those structures. optB88-vdW is close kin to rev-vdW-DF2, so their agreement shows little. RPBE has no dispersion, so it binds large fragments too weakly, to the slab and to each other. A star marks what is adsorbed. Energies are electronic, with no zero-point energy unless they say so. PET-MAD ran with D3 dispersion. The slab is Rh72, with its lowest 36 atoms held, in a cell of 1.07 nm² by 25 Å, with a dipole correction. Its k-mesh is 2×2 shifted for structures and 3×3 for energies, which are extrapolated from a Gaussian smearing of 0.2 eV. Each energy had a search for lower electronic states. rev-vdW-DF2's also tested for a magnet, and the other methods have spin only where it found one. In a bond or a structure the slab's atoms are marked (s) and the layer's (l), and z is from the slab's highest atom under the layer alone. Atoms count as bonded within 1.22 times the sum of their covalent radii plus 0.1 Å, and hollows of different stacking aren't told apart. Wavenumbers are with the slab held still, so by the reduced mass the stretch of a bond to one of its atoms is too low, by up to about half where that atom is much the lighter. The layer is held still too, so the stretch of a heavy atom's bond to one of its light atoms can be several times too low. The layer's copies are spectators, and whatever the equation names is added to them. Every structure has that same count, which stay whole on the slab but are arranged anew, and its energy is taken against the layer alone, as its own search arranged it, which needn't be the lowest way. What is added can squeeze the spectators into the rest of a small cell, which can cost more than on a wide face at this coverage. Only a metal atom that is added, bare or in a complex, may bond to spectators, and not if one of its ligands is their like. Any other bond to one counts as another species, and so as another step. Whether such a layer would form, or last at a process's temperature, isn't tested here.", "the_layer_alone_in_rev-vdW-DF2": {"copies_by_their_bonds": {"Cl to 3 Rh": 3, "Cl to 2 Rh": 3}}, "known_errors": ["Against 9 binding energies of H, O and small molecules on Ru, Rh and Ir, derived from measurements, the mean absolute error was 0.33 eV (29% of the mean size) in rev-vdW-DF2, 0.49 (43%) in r²SCAN+rVV10, 0.33 (29%) in optB88-vdW and 0.29 (25%) in RPBE. In rev-vdW-DF2, all of them were too strong. RPBE's error is mostly that of NH₃ and two alkanes, which it binds too weakly or not at all. In rev-vdW-DF2, 7 differences between them of over 0.2 eV (0.61 on average) were 25% off, and 100% had the right sign. So rev-vdW-DF2 missed our pass mark (0.2 eV and 25%, with differences under 50% off and 85% right in sign). Trends between faces are barely tested. No measured case had a halogen, a precursor or a large ligand, or was on Mo or a compound.", "That check is of clean faces. Among spectators only two values were checked, water's binding among O on Ru and CO's barrier to burning among O on Rh (with 0.44 of a layer, against the measured 0.5), and the mean absolute error was 0.18 eV (20% of the mean size) in rev-vdW-DF2, 0.33 (37%) in r²SCAN+rVV10, 0.18 (21%) in optB88-vdW and 0.27 (30%) in RPBE. These are too few for a pass.", "A lower arrangement may exist. A fragment that is no step's reactant has seldom had such a start.", "Of 161 random states and tops on covered faces, a search twice as long from another seed found one lower by over 0.1 eV for 29 (18%), by 1.12 eV at most, and only a higher one for 25. It found one for 1 of the 2 that had none.", "In 14 random cases with no spin in the narrower cells, VASP's r²SCAN+rVV10 gave the saddles' heights over their two ends within 0.008 eV of this program's on average (1.0% of their mean size), and 0.04 eV at worst."], "search": "The learned potential PET-MAD relaxed 68 starts, and then 32 changes to the lowest. Some were set aside, as it bonded to a spectator (7 starts); it broke up (4 starts). Another learned potential relaxed the lowest again. DFT relaxed 5 of the proposed structures.", "reaction": "CH4(g) + H2O(g) → CH3O* + 1.5 H2(g)", "its_energy_eV": {"covered": {"rev-vdW-DF2": 1.18, "r²SCAN+rVV10": 1.18, "optB88-vdW": 1.04, "RPBE": 1.95, "range": "0.91 eV, 68% of their mean size (0.14 eV without RPBE)", "signs": "agree"}, "clean": {"rev-vdW-DF2": 0.4, "r²SCAN+rVV10": 0.38, "optB88-vdW": 0.31, "RPBE": 1.11}}, "rise_from_the_clean_face_eV": {"rev-vdW-DF2": 0.78, "r²SCAN+rVV10": 0.8, "optB88-vdW": 0.73, "RPBE": 0.84, "range": "0.11 eV, 14% of their mean size (0.07 eV without RPBE)", "signs": "agree"}, "in_rev-vdW-DF2": {"bonded": "O to 2 Rh", "bonded_on_the_clean_face": "O to 2 Rh", "bonds_to_the_slab_Å": {"O5–Rh(s)": [2.01, 2.09]}, "own_bonds_Å": {"C1–H2": 1.1, "C1–H3": 1.1, "C1–H4": 1.1, "C1–O5": 1.43}, "bader_charge_e": -0.35, "bader_charges_e": {"C1": 0.47, "H2": 0.04, "H3": 0.04, "H4": 0.03, "O5": -0.92}, "work_function_eV": {"the_layer_alone": 5.68, "with_it": 5.36}, "wavenumbers_cm-1": "65 151 172 205 321 420 966 1112 1116 1396 1417 1423 2918 2995 3000", "to_the_nearest_spectators_Å": ["H4–Cl(l) 2.90", "O5–Cl(l) 3.13", "O5–Cl(l) 3.47"], "structure_Å": "C1 0.00 0.00 2.67; H2 0.99 -0.01 3.15; H3 -0.55 0.90 2.99; H4 -0.56 -0.90 2.95; O5 0.20 0.09 1.26; Rh(s) -1.35 0.17 -0.01; Rh(s) 0.85 -1.52 0.09; Cl(l) -2.77 -1.63 1.23; Cl(l) 2.43 -2.04 1.83; Cl(l) 3.34 1.55 1.20"}, "run_times": ["a search for a fragment's layers with the learned potential PET-MAD (90 atoms): 3,252 s on 16 vCPUs (AMD EPYC).", "anneals by molecular dynamics, and relaxations with a learned potential, and not DFT (78 atoms): 102 s on one shared H100.", "relaxations with a learned potential, and not DFT, 2 runs (78 to 83 atoms): 1 to 5 s each on one shared H100.", "rev-vdW-DF2 relaxation of a slab in our DFT code, 9 runs (78 to 83 atoms): 85 to 211 s each on 16 vCPUs (AMD EPYC).", "rev-vdW-DF2 single point on a slab in our DFT code, with a search for lower electronic states, 3 runs (78 to 83 atoms): 26 to 336 s each on 16 vCPUs (AMD EPYC).", "a search for a fragment's poses with the learned potential PET-MAD (77 atoms): 242 s on 16 vCPUs (Intel Xeon).", "a search for a fragment's poses among spectators with the learned potential PET-MAD (83 atoms): 467 s on 16 vCPUs (Intel Xeon).", "r²SCAN+rVV10 single point on a slab in our DFT code, with a search for lower electronic states, 2 runs (78 to 83 atoms): 249 to 293 s each on 16 vCPUs (AMD EPYC, Intel Xeon).", "optB88-vdW single point on a slab in our DFT code, with a search for lower electronic states, 2 runs (78 to 83 atoms): 74 to 120 s each on 16 vCPUs (AMD EPYC, Intel Xeon).", "RPBE single point on a slab in our DFT code, with a search for lower electronic states, 2 runs (78 to 83 atoms): 60 to 74 s each on 16 vCPUs (AMD EPYC, Intel Xeon).", "rev-vdW-DF2 force constants of an adsorbate by finite differences in our DFT code (83 atoms): 1,032 s on 16 vCPUs (Intel Xeon)."]}